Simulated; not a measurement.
{"formula": "Ba3Ti4O9", "space_group": "C2", "property": "surface energy and band edges", "of": {"face": "(2 2 -3)", "terminations": ["O (out of TiO3), with Ba2TiO3 (out of Ba3Ti3O6) at 0.33 Å and TiO3 at 1.94 Å beneath it as cut", "BaTi2O3 (out of Ba3Ti3O6), with TiO2 (out of TiO3) at 0.22 Å and Ba3Ti3O6 at 1.90 Å beneath it as cut"]}, "method": {"name": "r²SCAN+U (U = 1.4 eV on Ti) on a slab", "program": "dft"}, "notes": ["The cut isn't flat, but goes round some atoms.", "The cut breaks 20.0 Ba–O (2.63 to 3.18 Å) and 8.2 Ti–O (2.02 to 2.13 Å) bonds per nm², for the two new faces together.", "The slab's two sides differ, so its energy and stress are their means, and any pair of numbers is in the order of the terminations.", "With a U, the d or f electrons at a face may have several states, and no other was sought.", "The slab is bare and stoichiometric. A learned potential (PET-OMat) chose its cut.", "The remaining notes are on the crystal's structure and ground state.", "r²SCAN+U can choose the wrong magnetic order, or give one to a crystal that really has none.", "A U can give moments to a compound with one d electron that really has none, as it does the metal SrVO₃, and VO₂, whose ions really pair.", "With a U, an order of the d orbitals can distort a crystal far more than it really does."], "caution": "Some of these results are doubtful; see the notes after them.", "values": {"mean_surface_energy_J_per_m2": null, "ionisation_energy_eV": null, "electron_affinity_eV": null}, "structure": {"cell": {"a": 9.868, "b": 5.655, "c": 8.401, "beta": 112.56}, "sites": [["Ba", "2a", 0, 0, 0], ["Ba", "4c", 0.0742, 0.5043, 0.731], ["Ti", "4c", 0.1588, 0.0116, 0.4824], ["Ti", "4c", 0.2198, 0.5019, 0.1551], ["O", "2a", 0, 0.5063, 0], ["O", "4c", 0.0576, 0.0009, 0.6664], ["O", "4c", 0.1999, 0.7495, 0.3267], ["O", "4c", 0.2056, 0.2644, 0.3409], ["O", "4c", 0.2495, 0.7617, 0.9952]], "relaxed_in": "r²SCAN+U (U = 1.4 eV on Ti)", "starting_structure": "a calculated one from the Open Quantum Materials Database", "slab": {"atoms": 288, "thickness_A": 17.7, "surface_cell": {"a": 11.37, "b": 19.5, "gamma": 82.2}}}, "ground_state": {"method": "r²SCAN+U", "program": "dft", "energy_above_hull_meV_per_atom": 57, "magnetic_order": "antiferromagnetic"}, "notes_on_the_results": {"notes": ["As cut, the slab has an electric field inside, from a polar cut or from charge that passes between its sides, and it wasn't relaxed. Another termination of this face needn't have one. Such a field tilts a slab's levels, and makes its energy depend on its thickness. So its figures are unreliable, and none is given as a value.", "The remaining notes are on the crystal's structure and ground state.", "The crystal's relaxation began in space group R-3m with 16 atoms in the primitive cell, and didn't keep that symmetry.", "The lowest calculated mixture of competing phases rests on the fitted energy of Ti, with which that metal's compounds are usually off by 0.1 eV for each of its atoms, and seldom by over 0.3. Alloys and other metal-rich compounds of Ti are left out in r²SCAN+U, and one of them might lower the mixture."], "on_the_method": {"known_error": "None applies, since it gives no value."}}, "run_times": {"this_property": ["The learned potential PET-OMat, first guess at the structure, which DFT may not use (32 atoms): 9 s on 4 vCPUs (AMD EPYC).", "The learned potential PET-OMat, screening and relaxations of candidate slabs, 6 runs: from 13 s (at most 96 atoms) to 11 min (at most 200 atoms, 7 faces) on 16 vCPUs, summing to 26 min.", "r²SCAN+U relaxation in a fixed cell, 11 runs (spin-polarised): from 2.0 min (32 atoms, 70 k-points, 6 steps) to 30 min (96 atoms, 8 k-points, cell with vacuum, 18 steps) on 16 vCPUs, summing to 1.7 h.", "r²SCAN+U single point, 17 runs (spin-polarised): from 16 s (32 atoms, 70 k-points) to 11 min (96 atoms, 20 k-points, cell with vacuum) on 16 vCPUs, summing to 52 min.", "r²SCAN+U single point (288 atoms, 6 k-points, spin-polarised, cell with vacuum): 34 min on 32 vCPUs (Intel Xeon).", "r²SCAN+U single point with band energies, 5 runs (spin-polarised): from 12 s (32 atoms, 16 k-points, bands at 1 k-point) to 8.8 min (96 atoms, 20 k-points, bands at 29 k-points, cell with vacuum) on 16 vCPUs, summing to 26 min.", "HSE06 single point with band energies (32 atoms, 16 k-points, bands at 1 k-point, spin-polarised): 2.5 min on 16 vCPUs (AMD EPYC).", "HSE06 single point, unfinished, 2 runs (64 atoms, 6 k-points, spin-polarised, cell with vacuum): 6.7 to 20 h each on 16 vCPUs (AMD EPYC).", "HSE06 single point, with its SCF unconverged, 2 runs (64 atoms, 6 k-points, spin-polarised, cell with vacuum): 12 to 21 min each on 16 vCPUs (AMD EPYC).", "Together these used 510 vCPU-hours.", "These runs were for 6 cuts of its faces together."]}}